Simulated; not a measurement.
{"formula": "SrTeO3·H2O", "space_group": "P2_1/c", "property": "Bader charges", "method": {"name": "r²SCAN+rVV10, with Bader's analysis of the density", "program": "our DFT code", "known_error": "In our tests on over 100 crystals, our DFT code's and VASP's mean charges of an element differed by 0.01 e in the median, and by about 0.3 e at most, in perchlorates, where our DFT code's match a calculation with all the electrons."}, "notes": ["A Bader charge is not an oxidation state: in a salt it's usually smaller, and in an alloy it also counts how the atoms share the space.", "Our own script averages the atoms' charges, and gives any maximum of the density on a bond between two like atoms of a non-metal or metalloid to those atoms.", "The values leave out spin–orbit coupling.", "The remaining notes are on the crystal's structure and ground state.", "The gap in r²SCAN+rVV10 is typically 20 to 30% too narrow, by our tests."], "structure": {"cell": {"a": 7.647, "b": 7.13, "c": 8.286, "beta": 107.27}, "sites": [["Sr", "4e", 0.1028, 0.143, 0.3361], ["H", "4e", 0.3039, 0.053, 0.709], ["H", "4e", 0.4913, 0.0817, 0.6688], ["Te", "4e", 0.2909, 0.6801, 0.5076], ["O", "4e", 0.0669, 0.6924, 0.9493], ["O", "4e", 0.2002, 0.0187, 0.8571], ["O", "4e", 0.2801, 0.5806, 0.7135], ["O", "4e", 0.357, 0.0832, 0.616]], "relaxed_in": "r²SCAN+rVV10", "starting_structure": "a calculated one from the Materials Project"}, "values": {"mean_charges_e": {"Sr": 1.68, "H": 0.63, "Te": 2.29, "O": -1.3}, "mean_basin_volumes_Å3": {"Sr": 17.0, "H": 1.6, "Te": 20.6, "O": 16.8}}, "ground_state": {"method": "r²SCAN+rVV10", "program": "our DFT code", "energy_above_hull_meV_per_atom": 0, "magnetic_order": "none"}, "run_times": {"this_property": ["Our DFT code, r²SCAN+rVV10 single point with Bader charges (32 atoms, 90 k-points): 23 s on 16 vCPUs (AMD EPYC)."]}}